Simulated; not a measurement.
{"formula": "AgVO2(IO3)2", "space_group": "Pccn", "property": "relaxed structure and ground state", "method": {"name": "revPBE", "program": "dft", "in_general": "The crystal is relaxed with density functional theory in a plane-wave PAW code, using revPBE, a GGA functional, with spin. DFT starts from a learned potential's guess (PET-MAD or PET-OMat) where that lies near the starting structure, and from the starting structure too where the guess goes far. A few collinear magnetic orders are tried wherever a moment survives, and the relaxation keeps the starting symmetry unless such an order lowers it. All this is at 0 K, for perfectly ordered crystals, without zero-point energy, spin–orbit coupling, a Hubbard U or long-range dispersion forces."}, "values": {"volume_Å3_per_atom": 18.2, "density_g_per_cm3": 4.11, "formation_energy_eV_per_atom": -0.695, "band_gap_eV": 1.39, "least_direct_gap_eV": 1.39, "magnetic_order": "none"}, "structure": {"cell": {"a": 11.83, "b": 20.953, "c": 14.101}, "sites": [["Ag", "8e", 0.2108, 0.1585, 0.2288], ["Ag", "8e", 0.1989, 0.1421, 0.0082], ["V", "8e", 0.2177, 0.6078, 0.2419], ["V", "8e", 0.2171, 0.6042, 0.9959], ["I", "8e", 0.0142, 0.5199, 0.3748], ["I", "8e", 0.0378, 0.2073, 0.62], ["I", "8e", 0.0621, 0.6905, 0.6186], ["I", "8e", 0.0866, 0.0318, 0.385], ["O", "8e", 0.1355, 0.1391, 0.6077], ["O", "8e", 0.0679, 0.0935, 0.1265], ["O", "8e", 0.0446, 0.1289, 0.8904], ["O", "8e", 0.1922, 0.0956, 0.3746], ["O", "8e", 0.1033, 0.2433, 0.7265], ["O", "8e", 0.1358, 0.664, 0.7292], ["O", "8e", 0.0834, 0.2401, 0.0228], ["O", "8e", 0.117, 0.5371, 0.2735], ["O", "8e", 0.1083, 0.5302, 0.4774], ["O", "8e", 0.1659, 0.6722, 0.5226], ["O", "8e", 0.1037, 0.646, 0.0124], ["O", "8e", 0.1413, 0.5175, 0.9871], ["O", "8e", 0.1146, 0.5166, 0.7813], ["O", "8e", 0.13, 0.6651, 0.2301], ["O", "8e", 0.24, 0.6117, 0.8758], ["O", "8e", 0.2442, 0.5785, 0.1283]], "relaxed_in": "revPBE", "starting_structure": "a measured one from the Crystallography Open Database", "before_relaxation": {"space_group": "Pccn", "cell": {"a": 10.709, "b": 17.599, "c": 14.286}, "sites": [["Ag", "8e", 0.2408, 0.135, 0.2419], ["Ag", "8e", 0.2472, 0.1305, 0.0127], ["V", "8e", 0.2363, 0.605, 0.2347], ["V", "8e", 0.2375, 0.6113, 0.9906], ["I", "8e", 0.0036, 0.5125, 0.3763], ["I", "8e", 0.014, 0.217, 0.6242], ["I", "8e", 0.0176, 0.7065, 0.6231], ["I", "8e", 0.0403, 0.0181, 0.3755], ["O", "8e", 0.0689, 0.1196, 0.6229], ["O", "8e", 0.0716, 0.1034, 0.1226], ["O", "8e", 0.1015, 0.1341, 0.8796], ["O", "8e", 0.1036, 0.1126, 0.3793], ["O", "8e", 0.107, 0.2466, 0.7253], ["O", "8e", 0.1085, 0.6657, 0.7213], ["O", "8e", 0.1101, 0.2498, 0.0274], ["O", "8e", 0.112, 0.5272, 0.2759], ["O", "8e", 0.1161, 0.5231, 0.4722], ["O", "8e", 0.1189, 0.6729, 0.5283], ["O", "8e", 0.1263, 0.6679, 0.024], ["O", "8e", 0.1288, 0.5194, 0.9771], ["O", "8e", 0.1345, 0.5142, 0.778], ["O", "8e", 0.1404, 0.674, 0.2209], ["O", "8e", 0.242, 0.6294, 0.8755], ["O", "8e", 0.2495, 0.5663, 0.1263]]}}, "measured": ["The calculation began from the structure of COD 7024505 (Sun et al., Dalton transactions (Cambridge, England : 2003), 2010, doi:10.1039/b917907k)."], "notes_on_the_results": {"notes": ["Relaxed AgVO₂(IO₃)₂: space group Pccn, 192 atoms in the primitive cell, 18.20 Å³ per atom, 4.11 g/cm³", "Neighbours: Ag1 has 5 O at 2.42 to 2.83 Å and 1 Ag at 3.13 Å. Ag2 has 5 O at 2.41 to 2.49 Å and 1 Ag at 3.13 Å. V1 has 5 O at 1.60 to 2.10 Å [VO₅ square pyramid; 1 more O at 2.81 Å]. V2 has 6 O (2 at 1.62 to 1.72, 3 at 1.97 to 2.03 and 1 at 2.60 Å, the nearest two 103° apart) [VO₆ octahedron, uneven bonds, angles 79 to 103°]. I1, I2, I3 and I4 have 3 O at 1.81 to 1.91 Å [IO₃ trigonal pyramid]. O1, O2 and O4 have 1 I at 1.82 to 1.85 Å and 2 Ag at 2.41 to 2.61 Å. O3 and O7 have 1 I at 1.81 to 1.84 Å and 1 Ag at 2.47 to 2.48 Å (I–O–Ag 119 to 136°). O5 has 1 I at 1.85 Å and 2 Ag at 2.42 and 2.83 Å. O6, O8, O10 and O12 have 1 I at 1.87 to 1.91 Å and 1 V at 1.95 to 2.10 Å (I–O–V 128 to 137°). O9 has 1 I at 1.84 Å and 1 V at 2.60 Å (I–O–V 129°). O11 and O14 have 1 V at 1.60 to 1.62 Å. O13 has 1 I at 1.81 Å. O15 has 2 V at 1.72 and 1.95 Å (170° apart). O16 has 2 V at 1.74 and 1.97 Å (138° apart). The shortest V–V distance is 3.47 Å.", "DFT ends in this structure both from the starting structure and from a learned potential's guess.", "Formation energy: −0.695 eV per atom, from fcc Ag (space group Fm-3m), bcc V (space group Im-3m), solid I₂ (space group Cmce) and O₂ molecules.", "Magnetism: no moments survive from a start with parallel spins.", "Band gap (revPBE): 1.39 eV, direct, at a point near k = (0, 0, 0.33). The valence bands are as high at the zone-boundary point k = (0.5, 0.5, 0), to within 0.01 eV. Here k is in the reciprocal axes of the conventional cell."]}, "run_times": {"this_calculation": ["The learned potential PET-OMat, first guess at the structure, which DFT may not use (192 atoms): 44 s on 4 vCPUs (AMD EPYC).", "revPBE single point, 3 runs (192 atoms): from 2.0 min (4 k-points, spin-polarised) to 5.9 min (18 k-points) on 16 vCPUs, summing to 12 min.", "revPBE relaxation, 4 runs (192 atoms, 4 k-points): from 77 s (2 steps) to 8.7 min (18 steps) on 16 vCPUs (AMD EPYC), summing to 16 min.", "revPBE single point with band energies, 2 runs (192 atoms, 4 k-points): 3.2 min (bands at 20 k-points) and 6.4 min (bands at 33 k-points) on 16 vCPUs.", "Together these used 10 vCPU-hours."]}}